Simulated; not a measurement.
{"formula": "C20H12Cd3N2O12", "space_group": "P-1", "property": "band gap under pressure", "method": {"name": "r²SCAN+rVV10, from cells of slightly less and more volume with the shape and atoms relaxed, at 0 K", "program": "dft", "known_error": "In our tests of r²SCAN on nine mostly stiff crystals without moments, the gap's dE/d ln V was on average 1.0 eV from the measured one and its dE/dP 7 meV per GPa, though a soft crystal's error per GPa can be many times that."}, "notes": ["The remaining notes are on the crystal's structure and ground state.", "The gap in r²SCAN+rVV10 is typically 20 to 30% too narrow, by our tests."], "caution": "Some of these results are doubtful; see the notes after them.", "structure": {"cell": {"a": 8.072, "b": 8.022, "c": 8.332, "alpha": 73.99, "beta": 81.93, "gamma": 65.85}, "sites": [["N", "2i", 0.3452, 0.2535, 0.3224], ["H", "2i", 0.1244, 0.5721, 0.1069], ["H", "2i", 0.1391, 0.1453, 0.5576], ["H", "2i", 0.3709, 0.4556, 0.6494], ["H", "2i", 0.3964, 0.1891, 0.4384], ["H", "2i", 0.4024, 0.423, 0.0972], ["H", "2i", 0.4954, 0.4274, 0.2747], ["Cd", "1a", 0, 0, 0], ["Cd", "2i", 0.3868, 0.9907, 0.2075], ["C", "2i", 0.057, 0.5055, 0.2101], ["C", "2i", 0.0629, 0.2663, 0.462], ["C", "2i", 0.1252, 0.6666, 0.5329], ["C", "2i", 0.1327, 0.4258, 0.7814], ["C", "2i", 0.1547, 0.3494, 0.3316], ["C", "2i", 0.2163, 0.7727, 0.4038], ["C", "2i", 0.2243, 0.5114, 0.6547], ["C", "2i", 0.2377, 0.267, 0.9149], ["C", "2i", 0.3578, 0.819, 0.8198], ["C", "2i", 0.4647, 0.3378, 0.2161], ["O", "2i", 0.1443, 0.8654, 0.2648], ["O", "2i", 0.1566, 0.1795, 0.0253], ["O", "2i", 0.239, 0.7713, 0.9118], ["O", "2i", 0.3409, 0.9872, 0.7581], ["O", "2i", 0.3633, 0.7737, 0.441], ["O", "2i", 0.406, 0.2256, 0.9249]], "relaxed_in": "r²SCAN+rVV10", "starting_structure": "a measured one from the Crystallography Open Database"}, "values": {"gap_slope_with_pressure_meV_per_GPa": -11.0, "gap_slope_with_log_volume_eV": 0.31, "least_direct_gap_slope_with_log_volume_eV": 0.55, "hydrostatic_bulk_modulus_GPa": 28.2}, "ground_state": {"method": "r²SCAN+rVV10", "program": "dft", "energy_above_hull_meV_per_atom": 169, "band_gap_eV": 2.86, "magnetic_order": "none"}, "notes_on_the_results": {"notes": ["With 2% less and more volume (steps of 0.02 in ln V), and the shape and atoms relaxed, the pressure changes by +0.61 and −0.52 GPa, which is a bulk modulus of 28.2 GPa. Each 1% of volume changes a by 0.03%, b by 0.77% and c by 0.40%, and the angles too.", "The r²SCAN+rVV10 gap changes by −6 meV when squeezed and by +6 meV when stretched, so dE/d ln V is 0.31 eV and dE/dP is −11.0 meV per GPa.", "The least direct gap changes by −11 meV when squeezed and by +11 meV when stretched, so its dE/d ln V is 0.55 eV and its dE/dP is −19.6 meV per GPa.", "A slope of under 1 eV in the volume is within the method's error, so even its sign is unsure."]}, "run_times": {"this_property": ["r²SCAN+rVV10 relaxation in a fixed cell, 11 runs (49 atoms, 100 k-points): from 50 s (4 steps) to 2.3 min (9 steps) on 16 vCPUs (AMD EPYC), summing to 16 min.", "r²SCAN+rVV10 single point with band energies, 3 runs (49 atoms, 3×3×3 k-mesh): from 20 s (bands at 50 k-points) to 28 s (bands at 54 k-points) on 16 vCPUs (AMD EPYC), summing to 69 s.", "Together these used 4.6 vCPU-hours."]}}